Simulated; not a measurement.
{"property": "core-level binding energies and their shifts (XPS)", "surface": "bare Pd(111)", "species": "Mo(CO)6 (hexacarbonylmolybdenum), adsorbed whole. 2 of its C are each bonded to 1 Pd of the surface; 1 of its C is bonded to 2 Pd of the surface; its Mo is bonded to 1 Pd of the surface; 1 of its O is bonded to 1 Pd of the surface.", "structure_from": "r²SCAN+rVV10 in our DFT code relaxed it, after a search with a learned potential. It's the lowest structure found in which the adsorbate stays whole, but the search also met a lower product of a reaction. In that functional it lies at -2.87 eV from the clean slab and the free adsorbate.", "series": ["Core levels after adsorption of compounds of Mo on bare Pd(111), changing the ligands", "Core levels after adsorption of Mo(CO)6 on the close-packed faces of bare metals, changing the metal"], "slab": "The slab was cut from the bulk crystal, with 4 atomic layers. The lowest 2 are held at the bulk's places. Here its cell has 64 Pd, Mo, 6 C and 6 O in all, on 1.05 nm², which makes 0.95 of the added species per nm².", "definition": "A binding energy is the energy that takes one electron out of that atom's core shell, with the other electrons relaxed and the nuclei held, as in the main line of an X-ray photoelectron spectrum (XPS). It counts from the Fermi level. For a shift from a gas, the clean face's work function is added. A shift is this line less the other, so that a positive one is a higher binding energy. Its initial-state part is the change in the depth of the shell's Kohn–Sham level without a hole, and its final-state part is the rest, which is negative where the hole is better screened. Satellites, multiplets and vibrations are left out.", "method": "Plane-wave PAW DFT in VASP 6.6.1, in r²SCAN, RPBE and PBEsol, all on that one structure, with a cutoff of 450 eV, real-space projectors, Gaussian smearing of 0.15 eV, a shifted 3×3 mesh, and the Coulomb kernel cut off across the vacuum. The PAW files are Pd, Mo_sv, C and O. Each energy is the difference of two self-consistent total energies, with and without the hole (ΔSCF). The hole is spherical and has no spin, and the rest of the core is frozen. The runs have no spin. The electron goes to the Fermi level. Our own classical correction, for a charge and its mirror image with the calculated dipole, takes out the repulsion of the hole's periodic images. Charges are Bader's, from critic2, and count the hole's own. They're only a rough guide to a shift, since a hole makes its atom's basin swell, and the border between two atoms of one element moves easily. So a species' gain of Bader electrons overstates what the hole draws from the slab, most of all where its atom is bonded to the surface. A bond here is a distance within about 0.4 Å of the sum of two covalent radii.", "scale": "The calculation gives only differences, so each functional is made to match one measured line of each element, which no shift depends on: Mo 3d5/2 at 227.9 eV from the Fermi level in molybdenum (as given by the X-Ray Data Booklet); O 1s at 539.9 eV in H2O gas (as given by Ozaki et al., 2016); C 1s at 290.84 eV in CH4 gas (as given by Wang and Chong, 2025); Pd 3d5/2 at 335.08 eV from the Fermi level in palladium (as given by NIST Technical Note 1289).", "known_errors": "Our lab check was on faces of metals, clean and with atoms or small molecules. r²SCAN missed 19 measured shifts of the substrate's own top atoms by 0.07 eV on average, or 20% of their mean size (RPBE by 0.06 eV and PBEsol by 0.06 eV), and by 0.1 at most, and had the right sign in 15 of the 15 of 0.2 eV or more. It missed 34 binding energies by 0.20 eV on average, or 0.05% (RPBE by 0.26 eV and PBEsol by 0.27 eV), and by 0.7 at most. In a change of those from one species or surface to another it missed by 0.29 eV, or 23% of the changes' mean size. That met our own marks. It had no case like this one, with such a species on this sort of substrate, so these values' errors may be larger. A transition metal's own line in a compound is less sure: r²SCAN missed 6 measured shifts of Ti, Cr, Fe and Co between gases by 0.45 eV on average, or 18% (HSE06 by 0.30 eV). The scale of Mo is set in a metallic crystal, and carries over to other materials less well. On such scales r²SCAN's binding energies of gases were off from measurements by -0.1 to +0.1 eV for Sn, -1.2 to -0.3 eV for Ti, -1.1 to -0.3 eV for Cr, +0.3 to +0.4 eV for Fe and +0.2 to +0.9 eV for Co (at most 0.3%), and no other element was tested. A distance between such a line and another element's has that error too, and shifts between like compounds should be surer. On the molecules by which we chose the PAW files, r²SCAN's shifts differed on average from those of all-electron PySCF, whose whole core relaxes, by 0.17 eV for Mo (3%; 4 molecules; 0.04 eV in the final-state part alone), 0.03 eV for O (2%; 8 molecules; 0.05 eV in the final-state part alone), 0.05 eV for C (1%; 10 molecules; 0.03 eV in the final-state part alone) and 0.12 eV for Pd (in a shift of only 0.0; 2 molecules; 0.01 eV in the final-state part alone). In tests on Al, Cu or Ru, a line moved by 0.02 eV on average and 0.07 at most with the holes twice as far apart, at the same coverage (6 holes, in PBEsol); by 0.01 eV on average and 0.02 at most with a finer k-mesh (6 holes, in PBEsol); by 0.04 eV on average and 0.14 at most with a cutoff of 600 eV and exact projectors (6 holes, in r²SCAN). At the top of a tall species the holes' distance moved one by 0.11 eV. No thicker slab of a metal was tested. No shift of a surface species from a free molecule was checked against measurements, and such a one also has the error of the face's vacuum level. The lines are for this coverage, and include the field of the species in the other cells. In three PBEsol tests outside metals, a quarter of the coverage moved a line by 0.14 to 0.37 eV, or 14 to 27% of the species' change to the vacuum level. A line also depends on its structure: bonds 0.02 Å shorter moved one molecule's Hf 4f by 0.22 eV.", "substrate": {"about": "Its own lines are of a hole in a supercell of 64 atoms of the bulk crystal, at the slab's calculated lattice. The scales' crystals have lattices of their own, so even a pure metal's line can differ a little from the one that sets its scale.", "binding_energy_eV": {"Pd 3d5/2": {"r²SCAN": 335.09, "RPBE": 335.09, "PBEsol": 335.09}}, "clean_face's_work_function_eV": {"r²SCAN": 5.28, "RPBE": 5.08, "PBEsol": 5.4}, "work_function_with_the_species_in_r²SCAN_eV": 5.54}, "lines": [{"line": "Mo 3d5/2", "atom": "Mo1", "which_is": "Mo in Mo(CO)6, bonded to 6 C, and to Pd of the surface", "atoms_like_it_with_itself": 1, "bond_lengths_ang": {"C": [2.0, 2.0, 2.03, 2.17, 2.26, 2.38], "surface Pd": [2.83]}, "height_over_the_clean_face's_outermost_heavy_atom_ang": 2.4, "binding_energy_eV": {"r²SCAN": 227.81, "RPBE": 227.83, "PBEsol": 227.78}, "shifts": [{"from": "free Mo(CO)6's Mo bonded to 6 C", "eV": {"r²SCAN": -1.76, "RPBE": -1.8, "PBEsol": -1.61}, "initial-state_part_in_r²SCAN_eV": 0.77, "final-state_part_in_r²SCAN_eV": -2.53}], "in_r²SCAN": {"bader_charge_without_and_with_the_hole_e": [1.36, 1.01], "species'_gain_of_bader_electrons_with_the_hole": 0.94, "correction_for_the_hole's_images_already_included_eV": -0.01}}, {"line": "O 1s", "atom": "O2", "which_is": "O in Mo(CO)6, bonded to C, and to Pd of the surface", "atoms_like_it_with_itself": 1, "bond_lengths_ang": {"C": [1.2], "surface Pd": [2.34]}, "height_over_the_clean_face's_outermost_heavy_atom_ang": 2.1, "binding_energy_eV": {"r²SCAN": 530.75, "RPBE": 530.74, "PBEsol": 530.86}, "shifts": [{"from": "free Mo(CO)6's O bonded to C", "eV": {"r²SCAN": -3.75, "RPBE": -3.75, "PBEsol": -3.54}, "initial-state_part_in_r²SCAN_eV": -0.69, "final-state_part_in_r²SCAN_eV": -3.06}], "in_r²SCAN": {"bader_charge_without_and_with_the_hole_e": [-1.12, -0.76], "species'_gain_of_bader_electrons_with_the_hole": 0.86, "correction_for_the_hole's_images_already_included_eV": 0.0}}, {"line": "C 1s", "atom": "C3", "which_is": "C in Mo(CO)6, bonded to O and Mo, and to 2 Pd of the surface", "atoms_like_it_with_itself": 1, "bond_lengths_ang": {"O": [1.2], "Mo": [2.38], "surface Pd": [2.03, 2.07]}, "height_over_the_clean_face's_outermost_heavy_atom_ang": 1.6, "binding_energy_eV": {"r²SCAN": 285.41, "RPBE": 285.4, "PBEsol": 285.61}, "shifts": [{"from": "free Mo(CO)6's C bonded to O and Mo", "eV": {"r²SCAN": -2.7, "RPBE": -2.58, "PBEsol": -2.4}, "initial-state_part_in_r²SCAN_eV": 0.36, "final-state_part_in_r²SCAN_eV": -3.06}], "in_r²SCAN": {"bader_charge_without_and_with_the_hole_e": [0.7, -0.01], "species'_gain_of_bader_electrons_with_the_hole": 1.11, "correction_for_the_hole's_images_already_included_eV": 0.0}}, {"line": "C 1s", "atom": "C4", "which_is": "C in Mo(CO)6, bonded to O and Mo, and to Pd of the surface", "atoms_like_it_with_itself": 2, "bond_lengths_ang": {"O": [1.17], "Mo": [2.26], "surface Pd": [1.96]}, "height_over_the_clean_face's_outermost_heavy_atom_ang": 2.1, "binding_energy_eV": {"r²SCAN": 285.7, "RPBE": 285.6, "PBEsol": 285.81}, "shifts": [{"from": "free Mo(CO)6's C bonded to O and Mo", "eV": {"r²SCAN": -2.42, "RPBE": -2.38, "PBEsol": -2.19}, "initial-state_part_in_r²SCAN_eV": 0.28, "final-state_part_in_r²SCAN_eV": -2.7}], "in_r²SCAN": {"bader_charge_without_and_with_the_hole_e": [0.85, 0.21], "species'_gain_of_bader_electrons_with_the_hole": 1.01, "correction_for_the_hole's_images_already_included_eV": 0.0}}, {"line": "O 1s", "atom": "O5", "which_is": "O in Mo(CO)6, bonded to C", "atoms_like_it_with_itself": 2, "bond_lengths_ang": {"C": [1.17]}, "height_over_the_clean_face's_outermost_heavy_atom_ang": 2.7, "binding_energy_eV": {"r²SCAN": 531.32, "RPBE": 531.28, "PBEsol": 531.36}, "shifts": [{"from": "free Mo(CO)6's O bonded to C", "eV": {"r²SCAN": -3.19, "RPBE": -3.21, "PBEsol": -3.04}, "initial-state_part_in_r²SCAN_eV": -0.6, "final-state_part_in_r²SCAN_eV": -2.59}], "in_r²SCAN": {"bader_charge_without_and_with_the_hole_e": [-1.14, -0.74], "species'_gain_of_bader_electrons_with_the_hole": 0.84, "range_of_the_like_atoms'_initial-state_shifts_from_this_one_eV": [0.0, 0.18], "correction_for_the_hole's_images_already_included_eV": -0.01}}, {"line": "O 1s", "atom": "O6", "which_is": "O in Mo(CO)6, bonded to C", "atoms_like_it_with_itself": 3, "bond_lengths_ang": {"C": [1.14]}, "height_over_the_clean_face's_outermost_heavy_atom_ang": 4.8, "doubt": "The hole draws much of an electron from the slab, although it lies over 4 Å above the surface. That state may be weak in a spectrum, whose main line would then lie higher.", "binding_energy_eV": {"r²SCAN": 532.39, "RPBE": 532.33, "PBEsol": 532.39}, "shifts": [{"from": "free Mo(CO)6's O bonded to C", "eV": {"r²SCAN": -2.12, "RPBE": -2.16, "PBEsol": -2.01}, "initial-state_part_in_r²SCAN_eV": 0.05, "final-state_part_in_r²SCAN_eV": -2.17}], "in_r²SCAN": {"bader_charge_without_and_with_the_hole_e": [-1.12, -0.71], "species'_gain_of_bader_electrons_with_the_hole": 0.85, "correction_for_the_hole's_images_already_included_eV": -0.04}}, {"line": "C 1s", "atom": "C7", "which_is": "C in Mo(CO)6, bonded to O and Mo", "atoms_like_it_with_itself": 3, "bond_lengths_ang": {"O": [1.14], "Mo": [2.0]}, "height_over_the_clean_face's_outermost_heavy_atom_ang": 3.7, "binding_energy_eV": {"r²SCAN": 285.77, "RPBE": 285.61, "PBEsol": 285.8}, "shifts": [{"from": "free Mo(CO)6's C bonded to O and Mo", "eV": {"r²SCAN": -2.35, "RPBE": -2.37, "PBEsol": -2.2}, "initial-state_part_in_r²SCAN_eV": 0.19, "final-state_part_in_r²SCAN_eV": -2.54}], "in_r²SCAN": {"bader_charge_without_and_with_the_hole_e": [0.93, 0.29], "species'_gain_of_bader_electrons_with_the_hole": 0.9, "range_of_the_like_atoms'_initial-state_shifts_from_this_one_eV": [-0.07, 0.04], "correction_for_the_hole's_images_already_included_eV": -0.01}}, {"line": "Pd 3d5/2", "atom": "Pd8", "which_is": "surface Pd bonded to 9 Pd, and to C and Mo of the species", "atoms_like_it_with_itself": 1, "bond_lengths_ang": {"Pd": "2.71 to 2.92", "species C": [2.03], "species Mo": [2.83]}, "height_over_the_clean_face's_outermost_heavy_atom_ang": 0.1, "binding_energy_eV": {"r²SCAN": 335.78, "RPBE": 335.72, "PBEsol": 335.68}, "shifts": [{"from": "the substrate's own line", "eV": {"r²SCAN": 0.7, "RPBE": 0.63, "PBEsol": 0.6}, "initial-state_part_in_r²SCAN_eV": 0.23, "final-state_part_in_r²SCAN_eV": 0.47}], "in_r²SCAN": {"bader_charge_without_and_with_the_hole_e": [-0.01, 0.18], "correction_for_the_hole's_images_already_included_eV": 0.0}}, {"line": "Pd 3d5/2", "atom": "Pd9", "which_is": "surface Pd bonded to 9 Pd, and to O of the species", "atoms_like_it_with_itself": 1, "bond_lengths_ang": {"Pd": "2.67 to 2.87", "species O": [2.34]}, "height_over_the_clean_face's_outermost_heavy_atom_ang": 0.0, "binding_energy_eV": {"r²SCAN": 334.94, "RPBE": 334.92, "PBEsol": 334.92}, "shifts": [{"from": "the substrate's own line", "eV": {"r²SCAN": -0.14, "RPBE": -0.16, "PBEsol": -0.16}, "initial-state_part_in_r²SCAN_eV": -0.23, "final-state_part_in_r²SCAN_eV": 0.09}], "in_r²SCAN": {"bader_charge_without_and_with_the_hole_e": [0.11, 0.27], "correction_for_the_hole's_images_already_included_eV": 0.0}}, {"line": "Pd 3d5/2", "atom": "Pd10", "which_is": "surface Pd bonded to 9 Pd, and to C of the species", "atoms_like_it_with_itself": 1, "bond_lengths_ang": {"Pd": "2.74 to 2.89", "species C": [2.07]}, "height_over_the_clean_face's_outermost_heavy_atom_ang": 0.2, "binding_energy_eV": {"r²SCAN": 335.5, "RPBE": 335.44, "PBEsol": 335.4}, "shifts": [{"from": "the substrate's own line", "eV": {"r²SCAN": 0.42, "RPBE": 0.35, "PBEsol": 0.32}, "initial-state_part_in_r²SCAN_eV": -0.13, "final-state_part_in_r²SCAN_eV": 0.55}], "in_r²SCAN": {"bader_charge_without_and_with_the_hole_e": [0.06, 0.25], "correction_for_the_hole's_images_already_included_eV": 0.0}}, {"line": "Pd 3d5/2", "atom": "Pd11", "which_is": "surface Pd bonded to 9 Pd, and to C of the species", "atoms_like_it_with_itself": 2, "bond_lengths_ang": {"Pd": "2.71 to 2.92", "species C": [2.01]}, "height_over_the_clean_face's_outermost_heavy_atom_ang": 0.1, "binding_energy_eV": {"r²SCAN": 335.9, "RPBE": 335.84, "PBEsol": 335.8}, "shifts": [{"from": "the substrate's own line", "eV": {"r²SCAN": 0.82, "RPBE": 0.75, "PBEsol": 0.72}, "initial-state_part_in_r²SCAN_eV": 0.38, "final-state_part_in_r²SCAN_eV": 0.44}], "in_r²SCAN": {"bader_charge_without_and_with_the_hole_e": [-0.02, 0.17], "range_of_the_like_atoms'_initial-state_shifts_from_this_one_eV": [0.0, 0.06], "correction_for_the_hole's_images_already_included_eV": 0.0}}], "agreement_of_the_functionals": {"shifts_whose_sign_they_agree_on": 11, "shifts_whose_sign_they_disagree_on": 0, "their_mean_span": "0.16 eV, or 9% of the shifts' mean size"}, "clean_face's_top_atoms'_binding_energies_in_r²SCAN_eV": ["Pd bonded to 9 Pd, 0.0 Å deep: 334.83", "Pd bonded to 12 Pd, 2.2 Å deep: 335.02"], "structure": {"about": "In Å, with z along the outward normal. The atoms with lines are numbered, and the rest of the species and the slab's nearest atoms follow.", "cell_ang": [[11.004, 0.0, 0.0], [-5.502, 9.529, 0.0], [0.0, 0.0, 22.0]], "atoms": ["Mo1 0.00 0.00 0.00", "O2 1.14 -3.04 -0.32", "C3 0.98 -1.98 -0.87", "C4 -2.06 0.86 -0.36", "O5 -3.03 1.15 0.23", "O6 -0.58 1.99 2.36", "C7 1.48 -0.58 1.22", "Pd8 -0.32 -1.53 -2.36", "Pd9 1.09 -3.98 -2.46", "Pd10 2.41 -1.44 -2.27", "Pd11 1.13 1.00 -2.33", "C -0.39 1.27 1.49", "C -1.16 -1.39 0.92", "O -1.79 -2.16 1.48", "C 1.35 1.65 -0.44", "O 2.01 2.53 -0.03", "O 2.30 -0.90 1.95", "Pd -1.68 0.88 -2.28", "Pd 2.50 3.34 -2.45", "Pd 1.09 -5.44 -4.70", "Pd 2.47 -6.27 -2.45", "Pd -0.28 -6.28 -2.45", "Pd -1.67 -3.87 -2.47", "Pd 3.83 -3.85 -2.46", "Pd -0.31 3.33 -2.45", "Pd 3.87 0.91 -2.45", "Pd -3.07 -1.50 -2.43", "Pd 2.45 -3.04 -4.68", "Pd 5.18 -1.49 -2.44", "Pd -0.30 -3.05 -4.69", "Pd -1.66 -0.69 -4.65", "Pd 2.44 1.69 -4.68", "Pd 1.08 -0.67 -4.64", "Pd -0.30 1.69 -4.65", "Pd 3.80 -0.70 -4.66", "Pd 6.57 0.88 -2.44"]}, "run_times": ["the ground state of a slab in VASP, in PBEsol and then RPBE and then r²SCAN (77 atoms): 1,788 s on 16 vCPUs (Intel Xeon).", "a core hole of a slab in VASP, in PBEsol and then RPBE and then r²SCAN, 11 runs (77 atoms): 1,890 to 3,144 s each on 16 vCPUs (AMD EPYC, Intel Xeon)."]}